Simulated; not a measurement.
{"material": "Two layers of GaSe, parallel, at +2% biaxial strain", "series": ["Two layers of GaSe, parallel: the biaxial strain changes"], "method": "Plane-wave PAW DFT in VASP, with static nuclei and a dipole correction, for a free-standing stack. It's relaxed in r²SCAN+rVV10 at 480 eV and 12×12 k-points, and again in each of rev-vdW-DF2, optB86b-vdW and LDA, on that method's own lattice. The lattice is the lone layer's, with the stated strain (positive is tensile). HSE06-D3(BJ) gives single points on the r²SCAN+rVV10 structures, at 350 eV and 9×9 k-points. Levels are generalised Kohn–Sham ones, on the mesh and the lines of symmetry, or for HSE06 on its mesh and at the main method's edges and valleys. Spin–orbit coupling is left out unless it's named, and starts with spin were tried in r²SCAN+rVV10. Each layer's type of structure is assumed, and it may never have been made in that form. The whole upper layer is shifted along the cell's long diagonal, and at each shift only its mean place in the plane is held. Each stacking keeps its symmetry, which in the hollows is threefold. Barriers and stresses are read from a Fourier series through those energies and slopes. Real bilayers switch by moving their walls, so the barrier gives no coercive field. The FFT grids are set by hand, so that compared runs share them, and VASP warns wherever one is under its accurate size.", "definitions": "In the eclipsed stacking the facing anions lie over each other, and the hollow ones are a third and two thirds of the cell's long diagonal from it. A stacking's letters are its planes' sites from the bottom, with capitals for the anions and a space between layers. Two layers are parallel if the sites run the same way from the first plane of each to its second. The binding energy is against the layers alone on the same lattice, per area of one interface, and a spacing is between the facing planes of atoms. The potential's step is the electrostatic potential in the vacuum above less that below, and so is positive where the dipole points up. An electron's vacuum level is that much higher below than above. The polarisation is the dipole per area, which is ε₀ times the step. The moved electrons are those that cross the middle of a gap as the layers are put together.", "known_errors": ["Against measurements, r²SCAN+rVV10's mean absolute error, as a share of their mean, is 16% for the steps of BN's and four dichalcogenides' parallel stacks of 2 to 6 layers (chiefly Wang et al., arXiv:2108.07659, and Cao et al., arXiv:2407.20303; 14 values, mostly too low; 18% in changes between like cases, with 13 of 16 the right way; mark met); 2.8% for a BN bilayer's steps up to 1.7 GPa (arXiv:2609.30491; 5 values, mostly too high; 13% in changes between like cases, with 10 of 10 the right way; mark met); 6% for the splittings at K between the layers of WSe₂ (2 values; 36% in changes between like cases, with 1 of 1 the right way; mark met); 7% for bilayers' shear modes (10 values, mostly too low; 29% in changes between like cases, with 4 of 4 the right way; mark met); 6% for their breathing modes (7 values, mostly too low; 48% in changes between like cases, with 5 of 5 the right way; mark met); 51% for a shear wall's width in WS₂ (Weston et al., arXiv:1911.12664, who don't define it; 1 value, too high; mark missed); 0.3% for hexagonal layers' lattice constants, against their bulk crystals' (11 values, mostly too high; 2.2% in changes between like cases, with 53 of 53 the right way; mark met); 1.6% for the distances between layers' middles, against their bulk crystals' (13 values, mostly too high; 3.4% in changes between like cases, with 67 of 67 the right way; mark met). The marks are our own, and were set beforehand.", "Barriers and binding energies weren't checked against measurements. In an early sample of these bilayers, the bridge's energy differs from the RPA's by 6% (40 cases, and 30% at worst) in r²SCAN+rVV10, and by 77% (40 cases, mostly above, and 124% at worst) in HSE06-D3(BJ). Neither the RPA nor HSE06-D3(BJ) has its own spacings, on which that energy depends steeply.", "The LDA has no long-range dispersion. Its binding energies in an early sample of bilayers differ from r²SCAN+rVV10's by 34% (144 cases, mostly below, and 50% at worst).", "In an early sample, Quantum ESPRESSO differs from VASP by 7% (47 cases, mostly below, and at worst −9.9 against +1.9 mV) in the step, and 11% (56 cases, mostly below, and 18% at worst) in the bridge's energy. Each such percentage is the sum of the differences' sizes over the sum of the values'. A later case can differ by more than the sample's worst.", "A Janus layer's own step differs between the codes through Quantum ESPRESSO's potentials, which were made for PBE. In one MoSSe layer its step is 11% under VASP's with PseudoDojo's and 5% over with SG15's, while harder potentials move VASP's by under 2%.", "Band edges and gaps weren't checked against measurements. These methods' gaps, HSE06's included, are usually under a free layer's quasiparticle gap."], "layers_from_the_bottom": [{"layer": "GaSe", "structure": "of GaSe's type", "r²SCAN+rVV10": {"own_lattice_constant_A": 3.751, "strain_percent": 2.0, "size_of_its_own_step_V": 0.0}}], "symmetry": "The two hollow stackings are each other's mirror images, with the same energy and opposite dipoles. So only the first is listed, and the bridge and the eclipsed stacking have no vertical dipole.", "lattice_constant_A": {"r²SCAN+rVV10": 3.826, "rev-vdW-DF2": 3.858, "optB86b-vdW": 3.849, "LDA": 3.781}, "binding_energy_in_the_lower_hollow_meV_per_A2": {"r²SCAN+rVV10": 14.61, "LDA": 9.35}, "stackings": {"first hollow": {"sites": "AbbA BccB", "spacing_A": {"r²SCAN+rVV10": 3.272, "rev-vdW-DF2": 3.165, "optB86b-vdW": 3.164, "LDA": 3.037}, "potential's_step_mV": {"r²SCAN+rVV10": -15.1, "rev-vdW-DF2": -21.4, "optB86b-vdW": -21.3, "LDA": -27.8, "HSE06-D3(BJ)": -12.9}, "upward_force_left_on_the_upper_layer_eV_per_A_per_cell": {"HSE06-D3(BJ)": -0.081}, "electrons_moved_up_1e12_per_cm2": {"r²SCAN+rVV10": [0.67]}, "rise_of_the_mean_potential_at_the_atoms_between_the_layers_mV": {"r²SCAN+rVV10": -16.3, "rev-vdW-DF2": -22.9, "rev-vdW-DF2 with spin–orbit coupling": -22.9, "optB86b-vdW": -22.5, "LDA": -30.8, "HSE06": -13.4}, "shear_mode_of_rigid_layers_per_cm": {"r²SCAN+rVV10": 13.5, "optB86b-vdW": 14.1, "LDA": 15.2}, "breathing_mode_of_rigid_layers_per_cm": {"r²SCAN+rVV10": 24.4, "rev-vdW-DF2": 25.2, "optB86b-vdW": 25.4, "LDA": 26.2}, "gap_eV": {"r²SCAN+rVV10": 1.57, "rev-vdW-DF2": 0.96, "rev-vdW-DF2 with spin–orbit coupling": 0.947, "optB86b-vdW": 1.038, "LDA": 1.111, "HSE06": 1.972}, "valence_and_conduction_edges_against_the_vacuum_above_eV": {"r²SCAN+rVV10": [-5.658, -4.088], "rev-vdW-DF2": [-5.612, -4.652], "rev-vdW-DF2 with spin–orbit coupling": [-5.594, -4.647], "optB86b-vdW": [-5.579, -4.54], "LDA": [-5.534, -4.423], "HSE06": [-5.898, -3.926]}, "their_places": {"r²SCAN+rVV10": ["0.14 of the way from Γ to K, with 49% and 51% on the layers from the bottom", "Γ, with 50% and 50% on the layers from the bottom"], "rev-vdW-DF2 with spin–orbit coupling": ["0.18 of the way from Γ to K, with 49% and 51% on the layers from the bottom", "Γ, with 49% and 51% on the layers from the bottom"], "HSE06": ["0.14 of the way from Γ to K, with 49% and 51% on the layers from the bottom", "Γ, with 50% and 50% on the layers from the bottom"]}}, "bridge": {"sites": "midway between the hollows", "energy_over_the_first_hollow_meV_per_cell": {"r²SCAN+rVV10": 15.6, "LDA": 17.16, "HSE06-D3(BJ)": 22.92}, "spacing_A": {"r²SCAN+rVV10": 3.392, "LDA": 3.196}, "upward_force_left_on_the_upper_layer_eV_per_A_per_cell": {"HSE06-D3(BJ)": -0.079}}, "eclipsed": {"sites": "AbbA AbbA", "energy_over_the_first_hollow_meV_per_cell": {"r²SCAN+rVV10": 73.01, "LDA": 66.3, "HSE06-D3(BJ)": 113.45}, "spacing_A": {"r²SCAN+rVV10": 3.977, "rev-vdW-DF2": 3.865, "optB86b-vdW": 3.849, "LDA": 3.83}, "upward_force_left_on_the_upper_layer_eV_per_A_per_cell": {"HSE06-D3(BJ)": -0.073}}}, "sliding_between_the_hollows": {"change_in_the_step_from_the_first_to_the_second_mV": {"r²SCAN+rVV10": 30.3, "rev-vdW-DF2": 42.8, "optB86b-vdW": 42.6, "LDA": 55.6, "HSE06-D3(BJ)": 25.8}, "half_the_change_in_polarisation_pC_per_m": {"r²SCAN+rVV10": 0.134, "rev-vdW-DF2": 0.19, "optB86b-vdW": 0.188, "LDA": 0.246, "HSE06-D3(BJ)": 0.114}, "methods_agree_on_that_change's_sign": "yes", "barrier_from_the_lower_hollow_meV_per_cell": {"r²SCAN+rVV10": 15.6, "LDA": 17.16}, "barrier_from_the_lower_hollow_meV_per_A2": {"r²SCAN+rVV10": 1.231, "LDA": 1.386}, "largest_shear_stress_out_of_the_lower_hollow_MPa": {"r²SCAN+rVV10": 280.0, "LDA": 324.0}}, "lone_wall_between_opposite_domains": {"model": "These are worked out from each method's sliding curve and the layer's stiffness, by the continuum Frenkel–Kontorova model of two flat sheets that share the strain, and not from a cell with a wall in it. A shear wall runs along the slip, and a tensile one across it. The width is the slip over its steepest gradient.", "layer's_C11_and_C12_N_per_m": {"r²SCAN+rVV10": [73.5, 13.9], "rev-vdW-DF2": [62.6, 11.7], "optB86b-vdW": [63.7, 12.2], "LDA": [69.6, 13.8]}, "shear_wall's_energy_eV_per_nm": {"r²SCAN+rVV10": 0.705, "optB86b-vdW": 0.676, "LDA": 0.721}, "shear_wall's_width_nm": {"r²SCAN+rVV10": 4.29, "optB86b-vdW": 3.91, "LDA": 3.87}, "tensile_wall's_energy_eV_per_nm": {"r²SCAN+rVV10": 1.108, "optB86b-vdW": 1.063, "LDA": 1.138}, "tensile_wall's_width_nm": {"r²SCAN+rVV10": 6.74, "optB86b-vdW": 6.15, "LDA": 6.11}}, "r²SCAN+rVV10_along_the_long_diagonal": {"shift_from_the_eclipsed_stacking_A": [0.0, 1.104, 2.209, 2.761, 3.313], "energy_meV_per_cell": [73.01, 46.4, 0.0, 8.86, 15.6], "spacing_A": [3.977, 3.667, 3.272, 3.341, 3.392], "potential's_step_mV": [0.0, -2.4, -15.1, -9.7, 0.0]}, "second_code": {"method": "rev-vdW-DF2 in Quantum ESPRESSO, with PseudoDojo's norm-conserving potentials at 90 Ry, on VASP's structures", "bridge's_energy_over_the_first_hollow_meV_per_cell": {"Quantum ESPRESSO": 14.53}, "first_hollow's_step_mV": {"VASP": -21.4, "Quantum ESPRESSO": -21.0}}, "r²SCAN+rVV10_structure_in_the_first_hollow": {"cell_A": [[3.3133, -1.913, 0.0], [3.3133, 1.913, 0.0], [0.0, 0.0, 27.0]], "fractional_positions": {"Se": "0.0000 0.0000 0.2656; 0.0000 0.0000 0.4394; 0.3333 0.3333 0.5606; 0.3333 0.3333 0.7344", "Ga": "0.3333 0.3333 0.3074; 0.3333 0.3333 0.3976; 0.6667 0.6667 0.6024; 0.6667 0.6667 0.6926"}}, "run_times": ["rev-vdW-DF2 single point in Quantum ESPRESSO, 2 runs (8 atoms): 382 to 418 s each on 16 vCPUs (AMD EPYC)."]}